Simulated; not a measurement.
{"formula": "CaV2(PO4)2", "space_group": "C2/c", "property": "refractive index and optical absorption", "method": {"name": "r²SCAN+U by independent particles, moved to HSE06's gap, without excitons, local fields, phonons or spin–orbit coupling", "program": "dft", "known_error": "We have no test on magnets, and in our tests on 54 other crystals with direct gaps over 1.2 eV, it missed the refractive index measured below the gap by 3% on average."}, "notes": ["In a magnet one shift for all transitions is crude, and those within an ion's own shell, which colour many such crystals, are missing.", "The onsets share the error of HSE06's gap. In our tests on seven magnetic oxides of Ti or V, HSE06's gap was 0.9 to 2.2 eV wider than the measured one.", "The remaining notes are on the crystal's structure and ground state.", "In our tests on oxides, the gap in r²SCAN with a U missed measured ones by 0.5 eV on average, and was about as often too wide as too narrow.", "r²SCAN+U can choose the wrong magnetic order, or give one to a crystal that really has none."], "values": {"refractive_index_at_long_wavelengths": 1.72, "electronic_permittivity": 2.94, "refractive_index_at_589_nm": 1.74, "birefringence_at_long_wavelengths": 0.005, "birefringence_at_589_nm": 0.005, "abbe_number": 50, "onset_of_direct_absorption_at_1_per_μm_eV": 3.74, "onset_above_band_gap_eV": 0.74, "onset_of_direct_absorption_at_10_per_μm_eV": 6.08, "direct_absorption_at_589_nm_per_μm": 0, "efficiency_of_an_ideal_solar_cell_0.5_μm_thick_by_direct_absorption_percent": 0.4}, "structure": {"cell": {"a": 16.74, "b": 4.966, "c": 17.178, "beta": 116.58}, "sites": [["Ca", "8f", 0.1544, 0.1565, 0.1497], ["V", "4c", 0.25, 0.25, 0], ["V", "4e", 0, 0.1909, 0.25], ["V", "8f", 0.0959, 0.2241, 0.4592], ["P", "8f", 0.0109, 0.2836, 0.6139], ["P", "8f", 0.2234, 0.2208, 0.3678], ["O", "8f", 0.0234, 0.4134, 0.1401], ["O", "8f", 0.0485, 0.1004, 0.6934], ["O", "8f", 0.0646, 0.2199, 0.5633], ["O", "8f", 0.0903, 0.2341, 0.946], ["O", "8f", 0.1269, 0.2364, 0.355], ["O", "8f", 0.2198, 0.0893, 0.5547], ["O", "8f", 0.2321, 0.3189, 0.2883], ["O", "8f", 0.2393, 0.4356, 0.1053]], "relaxed_in": "r²SCAN+U (U = 1 eV on V)", "starting_structure": "a calculated one from the Materials Project"}, "ground_state": {"method": "r²SCAN+U", "program": "dft", "energy_above_hull_meV_per_atom": 36, "magnetic_order": "ferrimagnetic"}, "notes_on_the_results": {"notes": ["Every transition is moved up by 1.08 eV, which makes the least direct gap 3.35 eV, as in HSE06. The band gap in HSE06 is 3.01 eV, and without a phonon or the flip of a spin nothing is absorbed between the two.", "The transition across r²SCAN+U's least direct gap, at Γ, is forbidden or nearly so: its Kane energy 2|p|²/m is under 0.01 eV. No transition at that point up to 3.0 eV higher has a mean Kane energy of 1 eV.", "Direct absorption that is under 1 per μm, but can still matter in a thick piece, begins at the least direct gap of 3.35 eV.", "Some polarisation reaches 1 per μm at 3.71 eV, and each has done so by 4.52 eV. But they don't all reach it at once until 4.86 eV.", "Up to 10 eV, the mean ε₂, smoothed by 0.1 eV, has a peak of 0.50 at 5.7 eV.", "Sunlight (AM1.5G) offers 1.8 mA/cm² above the band gap of 3.01 eV, of which a film 500 nm thick on a mirror, with no reflection at its front, absorbs 0.2 by direct transitions. With only the radiative loss of a perfect absorber with that gap, a film's efficiency would be 0.4%.", "The remaining notes are on the crystal's structure and ground state.", "Its opposed V moments are equal, as in an antiferromagnet, and it counts as ferrimagnetic only because no symmetry relates their sites."]}, "run_times": {"this_property": ["HSE06 single point with band energies (52 atoms, 24 k-points, bands at 4 k-points, spin-polarised): 3.0 min on 32 vCPUs (AMD EPYC).", "r²SCAN+U single point with independent-particle optics (52 atoms, 100 k-points, 391 bands, k·p interpolation between the k-points, spin-polarised): 9.6 min on 16 vCPUs (Intel Xeon).", "r²SCAN+U single point with independent-particle optics (52 atoms, 100 k-points, 1 k-point for the optics, 131 empty bands, spin-polarised): 6.1 min on 16 vCPUs (Intel Xeon).", "Together these used 5.8 vCPU-hours."]}}